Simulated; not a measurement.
{"formula": "VP2O7", "space_group": "Fdd2", "property": "lattice thermal conductivity", "of": {"temperature_K": 300}, "method": {"name": "the phonons' Boltzmann equation with three-phonon, four-phonon and isotope scattering but none by spins, and wave-like tunnelling between branches, on forces from r²SCAN+U", "program": "The DFT code, phono3py 4.13 and FourPhonon 1.3, with our own scripts for the force constants", "known_error": "In our test of r²SCAN near 300 K on 44 crystals that are bonded in three dimensions, it lay typically 13% above single crystals' measured values and 50% above polycrystals', and one in ten was off by a factor of 2. None of those was a metal or a magnet, or held hydrogen."}, "notes": ["The crystal is taken as perfectly ordered, and any mixing of its elements on one kind of site, as in a solid solution, would usually lower the conductivity, and greatly if their masses differ widely.", "The conductivity is a mean over directions, for the perfect lattice as it is at 0 K, whether or not that survives to this temperature.", "The force constants were fitted to the forces in 70 randomly displaced supercells, with Born charges found by perturbation theory with PBEsol+U, on the crystal as relaxed in that, with a U of 2.4 eV on V.", "The forces are those of the antiferromagnetic state that was calculated, at 0 K. Heat that the spins carry is left out, and so is their scattering of phonons. That scattering would lower the lattice's part, above all where the spins are disordered. In our test at 300 K, MnF₂, MnO and MnTe, and NiO and Fe₂O₃ with a U, came out at 0.7 to 1.4 times their measured conductivities, but Cr₂O₃ at 3.4 times.", "The strongest bonds set the cubic forces' share, which says little of a loosely held atom.", "The carriers' medians are weighted by the heat that each mode carries, and that of the free path needn't be the product of the other two. These medians follow whichever modes still carry the heat, so more scattering can raise them.", "Branches are counted from the lowest at each wavevector.", "The phonons' mesh has 324 wavevectors, and a listed mode's share of the heat is that of all its equivalent wavevectors together. The modes nearest Γ also stand for the longer waves that the mesh misses, so their shares, and those of the lowest frequencies, depend on the mesh. The four-phonon rates are sampled at random, so the lifetime and share of a mode that is scattered mostly that way can be far off.", "Tunnelling between branches is in the conductivity, and is left out of the shares of the heat and of the medians.", "An element's sites are numbered in the order in which the structure lists them.", "The heat capacity and the diffusivity too are the vibrations' alone.", "Wavevectors q are in the reciprocal axes of the conventional cell.", "The remaining notes are on the crystal's structure and ground state.", "r²SCAN+U can choose the wrong magnetic order, or give one to a crystal that really has none.", "A U can give moments to a compound with one d electron that really has none, as it does the metal SrVO₃, and VO₂, whose ions really pair."], "caution": "The crystal's structure or ground state is in some doubt; see the notes after the results.", "values": {"conductivity_W_per_m_K": 2.9, "conductivity_by_axis_W_per_m_K": {"a": 3.0, "b": 3.0, "c": 2.6}, "isotopically_pure_conductivity_W_per_m_K": 2.9, "conductivity_in_100_nm_grains_W_per_m_K": 2.4, "conductivity_by_axis_within_one_100_nm_grain_W_per_m_K": {"a": 2.3, "b": 2.6, "c": 2.3}, "frequency_below_which_heat_is_carried_in_100_nm_grains_cm-1": {"50%": 95, "90%": 503}, "percent_of_heat_by_the_lowest_three_branches_in_100_nm_grains": 41, "lattice_thermal_diffusivity_mm2_per_s": 1.4, "isochoric_heat_capacity_MJ_per_m3_K": 2.02, "heat_carriers": {"median_free_path_nm": 7.5, "median_speed_km_per_s": 2.7, "median_lifetime_ps": 2.8, "percent_of_heat_capacity_that_carries_half_the_heat": 2.0}, "frequency_below_which_heat_is_carried_cm-1": {"50%": 73, "90%": 434}, "percent_of_heat_by_frequency_cm-1": {"0 to 100": 60, "100 to 200": 16, "200 to 300": 5, "300 to 400": 7, "400 to 500": 4, "500 to 600": 3, "over 600": 5}, "percent_of_heat_by_branch": {"1": 19, "2": 17, "3": 14, "4": 9, "5": 6, "6": 3, "7 to 60": 32}, "modes_that_carry_the_most_heat": [{"branch": 2, "at": "q = (1/3, 0, 0)", "equivalent_wavevectors": 2, "frequency_cm-1": 28, "speed_km_per_s": 3.8, "lifetime_ps": 42, "percent_of_heat": 4.1}, {"branch": 4, "at": "q = (1/3, 1/3, 0)", "equivalent_wavevectors": 4, "frequency_cm-1": 70, "speed_km_per_s": 6.3, "lifetime_ps": 8.6, "percent_of_heat": 4.0}, {"branch": 3, "at": "q = (1/3, 0, 0)", "equivalent_wavevectors": 2, "frequency_cm-1": 49, "speed_km_per_s": 6.5, "lifetime_ps": 14, "percent_of_heat": 4.0}, {"branch": 1, "at": "q = (0, 1/3, 0)", "equivalent_wavevectors": 2, "frequency_cm-1": 22, "speed_km_per_s": 3.1, "lifetime_ps": 49, "percent_of_heat": 3.2}, {"branch": 1, "at": "q = (0, 0, 1/9)", "equivalent_wavevectors": 2, "frequency_cm-1": 26, "speed_km_per_s": 2.8, "lifetime_ps": 41, "percent_of_heat": 2.8}, {"branch": 1, "at": "q = (1/3, 0, 0)", "equivalent_wavevectors": 2, "frequency_cm-1": 27, "speed_km_per_s": 3.6, "lifetime_ps": 29, "percent_of_heat": 2.5}, {"branch": 3, "at": "q = (0, 1/3, 0)", "equivalent_wavevectors": 2, "frequency_cm-1": 51, "speed_km_per_s": 6.7, "lifetime_ps": 8.4, "percent_of_heat": 2.5}, {"branch": 2, "at": "q = (0, 0, 1/9)", "equivalent_wavevectors": 2, "frequency_cm-1": 31, "speed_km_per_s": 3.4, "lifetime_ps": 24, "percent_of_heat": 2.5}], "heat_capacity_weighted_anharmonic_linewidth_percent_of_frequency": 2.4, "cubic_forces_at_classical_thermal_displacements_percent_of_harmonic": 13, "four_phonon_percent_of_heat_carrying_phonons_scattering": 25, "tunnelling_percent_of_conductivity": 18}, "structure": {"cell": {"a": 15.522, "b": 15.589, "c": 4.246}, "sites": [["V", "8a", 0, 0, 0], ["P", "16b", 0.0448, 0.2055, 0.2258], ["O", "8a", 0, 0, 0.6271], ["O", "16b", 0.029, 0.1222, 0.07], ["O", "16b", 0.0292, 0.2816, 0.9807], ["O", "16b", 0.1201, 0.4721, 0.6254]], "relaxed_in": "r²SCAN+U (U = 1 eV on V)", "starting_structure": "a calculated one from the Open Quantum Materials Database"}, "ground_state": {"method": "r²SCAN+U", "program": "dft", "energy_above_hull_meV_per_atom": 28, "magnetic_order": "antiferromagnetic"}, "notes_on_the_results": {"notes": ["The conductivity would be 41% higher without four-phonon scattering, and 2% higher in the relaxation-time approximation.", "Our own correction for the longest sound waves, which phono3py's mesh samples poorly, gives 11% of the conductivity.", "The grains' walls are taken to scatter every phonon. The conductivity in grains includes 0.51 W/(m K) of tunnelling, which was calculated again with the walls' scattering added to the modes' widths. The values by axis within one grain include tunnelling.", "Tunnelling isn't calculated again for the mean values without four-phonon scattering and with one isotope of each element, but is held at 0.51 W/(m K).", "By the fitted force constants, the lowest optical mode at Γ is 65 cm⁻¹, with 82% of its kinetic energy on O (32% on O2 and 28% on O4) and 18% on P; and the lowest mode of the waves that double the cell, at q = (1/2, 1/2, 1/2), is 56 cm⁻¹, with 63% of its kinetic energy on O (24% on O4 and 24% on O2), 22% on V and 15% on P. A mode can be low because its atoms are heavy, so these shares needn't show which atom is held most loosely.", "A separate calculation of its harmonic spectrum, by frozen waves, found no imaginary mode at its own wavevectors.", "The remaining notes are on the crystal's structure and ground state.", "The crystal lies 28 meV per atom above another structure of this formula, one from Alexandria in space group P-1."]}, "run_times": {"this_property": ["Drawing of randomly displaced supercells: 2 s on 4 vCPUs (AMD EPYC).", "r²SCAN+U single point, 74 runs (spin-polarised): from 14 s (100 atoms, 2 k-points) to 57 s (100 atoms, 2×2×2 k-mesh) on 16 vCPUs, summing to 33 min.", "PBEsol+U single point, 4 runs (20 atoms, spin-polarised): from 10 s (24 k-points, light settings) to 25 s (48 k-points) on 4 vCPUs (AMD EPYC), summing to 70 s.", "PBEsol+U single point (20 atoms, 160 k-points, spin-polarised): 22 s on 16 vCPUs (AMD EPYC).", "PBEsol+U search for the lowest filling of the orbitals, 2 runs (20 atoms, 24 k-points, spin-polarised, light settings): 13 to 18 s each on 4 vCPUs (AMD EPYC).", "PBEsol+U relaxation (20 atoms, 48 k-points, spin-polarised, 8 steps): 18 s on 16 vCPUs (Intel Xeon).", "PBEsol+U single point with band energies, 2 runs (20 atoms, 160 k-points, spin-polarised): 23 s (bands at 20 k-points) and 33 s (bands at 60 k-points) on 16 vCPUs (AMD EPYC).", "PBEsol+U DFPT permittivity and Born charges with their ground state (20 atoms, 81 k-points, 160-point k-mesh for the field's response in a reduced basis, spin-polarised): 4.7 min on 16 vCPUs (AMD EPYC).", "phono3py and FourPhonon, phonon Boltzmann transport with three-phonon scattering and randomly sampled four-phonon processes, after a fit of force constants to given forces (20 atoms, 324 three-phonon q-points): 5.0 min on 16 vCPUs (AMD EPYC).", "Together these used 12 vCPU-hours."]}}